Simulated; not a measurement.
{"property": "adsorption energy", "adsorbate": "ZnMe2", "adsorbate_name": "dimethylzinc", "adsorbate_formula": "C2H6Zn", "surface": "α-cristobalite SiO₂(101) with 4.9 single silanols per nm²", "series": ["Adsorption of compounds of Zn on α-cristobalite SiO₂(101) with 4.9 single silanols per nm², changing the ligands", "Adsorption of ZnMe2 on hydroxylated crystalline oxides, changing the oxide", "Adsorption of ZnMe2 on hydroxylated SiO₂, changing its form and face", "Adsorption of ZnMe2 on the metals, nitrides and oxides that meet in selective deposition, changing the surface"], "definition": "The energy of the slab with one adsorbate, less those of the relaxed clean slab and the free adsorbate, so that a negative one means binding. It has no zero-point, thermal or spin–orbit term.", "method": "Plane-wave PAW DFT, with a dipole correction and Gaussian smearing of 0.01 eV, extrapolated to none. r²SCAN+rVV10 relaxed the slabs at a cutoff of 570 eV with the Γ point. rev-vdW-DF2, RPBE-D3, HSE06-D3 and ωB97M-V are self-consistent single points on those structures, at 510 eV (570 for ωB97M-V). D3 is the dftd3 library's, with zero damping for RPBE and Becke–Johnson damping for HSE06. The free adsorbate is in a box, at Γ, relaxed from a conformer that the learned potential OrbMol chose. The DFT code's cutoffs are the middle of a smooth edge, and its single points have its search for lower electronic states. The slab's runs have no spin, and that with the adsorbate was tested for a magnetic state.", "slab": "The slab was cut from the bulk crystal, with two sheets of tetrahedra. Its lowest layers are held at the bulk's places, and their cut bonds are capped with H. Its top was annealed with the learned potential PET-MAD-S 1.6, and r²SCAN+rVV10 then chose among several forms. Its cell has 64 O, 32 Si and 16 H, and one adsorbate on one side, which is 0.61 per nm².", "search": "The learned potential PET-MAD with D3 proposed poses from 80 starts and 48 further moves. DFT took a few steps in 10 trials, and went on to relax 3. The search was for the whole molecule, and didn't look for its reactions, whose products may lie much lower. Starts were put in contact, so a barrier may lie between the gas and a structure here.", "known_errors": "Against 14 measured energies of small molecules on hydroxylated silica, r²SCAN+rVV10 failed our check. It missed them by 0.51 eV on average (95% of their mean), mostly binding too strongly, and changes between like cases by 0.30 eV (326%). The other methods' errors in the energies were 83% in rev-vdW-DF2, 78% in RPBE-D3, 101% in HSE06-D3 and 93% in ωB97M-V. All but one of those cases set a powder against the best site of a small patch of glass, which has deep hollows and strained Si. They leave out additions across a Si–O bond, by a rule made after the first results. On quartz, the one crystal, r²SCAN+rVV10's error was 5%. None of those adsorbates had Zn. In 76 adsorptions of molecules on silicon and, less often, its oxide and nitride, mostly weak ones, the mean differences from our values corrected to CCSD(T) were 8% (0.05 eV) for r²SCAN+rVV10, 10% for rev-vdW-DF2, 12% for ωB97M-V, 15% for RPBE-D3 and 17% for HSE06-D3. In 70 random cases, two searches that were at least as thorough as this one differed by over 0.05 eV in five (by up to 1.2 eV, or about 50%), and in a sixth only one of them found a minimum with the molecule whole. So a lower structure is missed in a few per cent or more. In 25 cases, 1.3 to 2 times the area moved the energy by 0.02 eV on average (1%), and 0.19 at most. In 27 cases on nine crystalline faces, a slab half as thick again moved it by 0.01 eV on average (1%) and 0.08 at most, but on rutile TiO₂(110) the thickness moved it by up to 0.3 eV (12%).", "adsorption_energy_eV": {"r²SCAN+rVV10": -0.57, "rev-vdW-DF2": -0.38, "RPBE-D3": -0.43, "HSE06-D3": -0.55, "ωB97M-V": -0.54}, "agreement": "The 5 functionals agree on the sign. They span 0.19 eV, or 33% of r²SCAN+rVV10's value.", "log10_of_the_desorption_rate_per_s": {"about": "Only an estimate, which takes the binding energy for the barrier. Its prefactor of 1e16 per second is assumed, and could be off by two or three powers of ten. Each 0.1 eV of error in the energy is about another, and r²SCAN+rVV10 mostly binds too strongly, so the true rate is probably higher, and may lie outside the range. A reaction may come first.", "150 °C": {"r²SCAN+rVV10": 9, "range_over_the_functionals": [9, 11]}, "300 °C": {"r²SCAN+rVV10": 11, "range_over_the_functionals": [11, 13]}}, "in_r²SCAN+rVV10": {"geometry": {"about": "A bond here is a distance within 0.4 Å of the sum of two covalent radii, or 0.3 Å with H, and a partial one within about 0.7 Å.", "binding": "Its Zn is near enough to the surface's O for a long or partial bond.", "bonds_to_the_surface": {"adsorbate Zn (which had bonds to 2 C) to surface O (which had bonds to 1 H and 1 Si)": {"ang": [2.37], "bond_index_ICOBI": [0.05]}}, "height_of_its_lowest_C_over_the_outermost_O_ang": 1.56, "its_most_changed_bonds_free_and_adsorbed_ang": {"Zn–C": [[1.914, 1.943], [1.914, 1.937]]}, "angles_free_and_adsorbed_deg": {"at its bonded Zn": [[180.0], [166.1]]}, "largest_move_in_the_slab_but_for_H_ang": {"O": 0.25}, "shortest_distance_to_its_periodic_images_ang": 7.91}, "parts_of_the_energy_eV": {"straining_the_slab": 0.1, "straining_the_adsorbate": 0.1, "joining_the_two_in_those_shapes": -0.77}, "rVV10's_term_within_the_whole_eV": -0.21, "bader_charges_e": {"net_on_the_adsorbate's_atoms": 0.02, "at_its_closest_bonds_before_and_after": {"adsorbate Zn (which had bonds to 2 C)": [0.8, 0.89], "surface O (which had bonds to 1 H and 1 Si)": [-1.45, -1.45]}}, "dipole_of_the_free_adsorbate_debye": 0.0, "shift_of_the_vacuum_level_on_adsorption_eV": -0.05, "other_relaxed_structures": [{"binding": "No atom of it is within bonding distance of the surface, and it has no ordinary hydrogen bond.", "energy_from_the_same_zero_eV": -0.51}], "structure": {"about": "In Å, from the slab's nearest atom, with z along the outward normal.", "cell_ang": [[12.857, 0.0, 0.0], [-2.052, 12.692, 0.0], [0.0, 0.0, 29.0]], "adsorbate": ["Zn 1.63 -2.22 1.10", "C 2.02 -0.32 1.03", "H 1.34 0.32 1.58", "H 2.14 0.08 0.02", "H 3.00 -0.21 1.51", "C 1.12 -4.02 1.61", "H 0.07 -4.11 1.92", "H 1.31 -4.77 0.84", "H 1.70 -4.33 2.48"], "nearest_atoms_of_the_slab": ["H 0.00 0.00 0.00", "H -0.22 -3.61 -0.12", "O 3.22 -2.88 -0.53", "H 3.23 -3.85 -0.55", "O 2.06 -1.29 -2.31", "O -0.70 0.46 -0.48", "O -0.39 -3.06 -0.89", "O 0.92 2.10 -1.87", "O 3.49 -6.15 -0.92", "Si 3.40 -2.13 -1.98", "Si -0.35 1.10 -1.93", "O 4.65 -1.11 -1.89", "O 0.36 -5.12 -2.41", "O 3.44 2.25 -2.59", "H 4.38 -6.20 -0.54", "Si -0.50 -3.76 -2.35", "O -0.10 -0.04 -3.06"]}}, "orbital_levels_from_the_vacuum_eV": {"about": "A thin slab's edges differ from a thick crystal's, and may be those of either face. An empty level within 1.2 eV of the vacuum is left out.", "r²SCAN+rVV10": {"clean_slab_over_the_whole_zone": {"highest_filled": -8.31, "lowest_empty": -1.59}, "free_adsorbate": {"highest_filled": -6.28}, "with_the_adsorbate_on_the_mesh": {"highest_filled": -6.37, "lowest_empty": -1.51, "shares_of_those_on_the_adsorbate": [0.97, 0.06]}}, "HSE06": {"clean_slab_over_the_whole_zone": {"highest_filled": -9.17, "lowest_empty": -1.4}, "free_adsorbate": {"highest_filled": -6.83}, "with_the_adsorbate_on_the_mesh": {"highest_filled": -6.9, "lowest_empty": -1.32, "shares_of_those_on_the_adsorbate": [0.97, 0.11]}}}, "runs_below": "They are those on the slab with its adsorbate, and any that ran out of memory. The references' had like inputs, and are left out with their warnings. The first steps were stopped after six on purpose, which the DFT code can call a failure.", "run_times": ["search for poses with the learned potential PET-MAD-S 1.6.0 and D3 (121 atoms): 2,092 s on 16 vCPUs (AMD EPYC).", "r²SCAN+rVV10 first steps from several poses in the DFT code, 3 runs (121 atoms): 151 to 352 s each on 8 vCPUs (AMD EPYC).", "r²SCAN+rVV10 relaxation, 3 runs (121 atoms): 98 to 123 s each on 8 vCPUs (AMD EPYC).", "r²SCAN+rVV10 single point, 2 runs (121 atoms): 147 to 363 s each on 8 vCPUs (AMD EPYC, Intel Xeon).", "rev-vdW-DF2 and RPBE single points (121 atoms): 68 s on 8 vCPUs (AMD EPYC).", "HSE06 single point (121 atoms): 15 s on one H200.", "ωB97M-V single point (121 atoms): 21 s on one H200."]}